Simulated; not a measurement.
{"formula": "Mg5RhCu4", "space_group": "P4/mmm", "property": "optical response and colour of a metal", "method": {"name": "r²SCAN", "program": "dft", "known_error": "In our tests on 21 metals, its reflectance near 633 nm missed the measured one by 4 percentage points in the median, but by 19 to 28 in copper, TiN and AuAl₂, and in an earlier test by 38 in VN."}, "notes": ["The spectrum is that of independent particles, without local fields or spin–orbit coupling. The free electrons' damping isn't calculated, but taken as 0.1 eV. The transitions between bands are smeared by 0.1 eV, and their lifetimes, which would smooth peaks and dips, are left out.", "A reflectance is a flat surface's at normal incidence, and the colour is that of its mirror reflection in daylight. They and ε are means over polarisations. The film is free-standing and has that mean ε, and the sunlight is AM1.5G. The sphere is far smaller than the wavelength, and a value for a range is a mean over photon energy.", "r²SCAN puts the filled d bands of Cu too high, so any transitions from them begin too low, in a true metal by some tenths of an eV.", "The lowest plasmon is taken as the first energy at which ε₁ rises through zero with an ε₂ under 2, or under 5 if that zero is sharp. The strongest peak of energy loss can lie far higher. Over 8 eV ε₁ often grazes zero, so the plasmon can be many eV wide, and another zero could have counted. Its energy hasn't been tested against measurement."], "structure": {"cell": {"a": 3.136, "c": 15.359}, "sites": [["Mg", "1a", 0, 0, 0], ["Mg", "2g", 0, 0, 0.2013], ["Mg", "2g", 0, 0, 0.4043], ["Rh", "1d", 0.5, 0.5, 0.5], ["Cu", "2h", 0.5, 0.5, 0.1013], ["Cu", "2h", 0.5, 0.5, 0.3031]], "relaxed_in": "r²SCAN", "starting_structure": "a calculated one from the Alexandria database"}, "values": {"unscreened_plasma_energy_of_free_electrons_eV": 6.51, "least_unscreened_plasma_energy_over_polarisations_eV": 5.53, "polarisation_of_plasmon_and_onset": "across c", "lowest_plasmon_eV": 14.13, "interband_onset_eV": null, "reflectance_percent": {"450 nm": 74, "550 nm": 74, "633 nm": 77, "650 nm": 77}, "permittivity_at_633_nm": {"ε1": -18, "ε2": 14}, "interband_ε2": {"0.5 eV": 122, "0.75 eV": 52, "1 eV": 35, "1.25 eV": 24, "1.5 eV": 19, "2 eV": 13, "3 eV": 5.6, "5 eV": 3.5}, "plasmonic_quality_−ε1/ε2_at_633_nm": 1.3, "colour_CIELAB": {"L*": 89, "a*": 0, "b*": 1, "C*": 1}, "sunlight_absorbed_by_an_opaque_piece_percent": 21, "daylight_through_a_10_nm_film_percent": 27, "width_of_hyperbolic_range_eV": 0.0, "absorption_of_a_small_sphere_in_water_um2_per_um3": {"400 to 700 nm": 18, "700 to 1350 nm": 2.7}, "mean_interband_ε2_from_800_to_2500_nm": 43}, "ground_state": {"method": "r²SCAN", "program": "dft", "energy_above_hull_meV_per_atom": 61, "magnetic_order": "none"}, "notes_on_the_results": {"notes": ["The free electrons' plasma energy is 6.51 eV (6.9 across c and 5.5 along c). The plasmon is given for light polarised across c, where the crystal conducts best. With the transitions between bands, the lowest plasmon lies at 14.13 eV, where that polarisation's ε₁ rises through zero and ε₂, with the free electrons' part, is 0.69.", "For light polarised across c, the ε₂ of the transitions between bands is already over 1 at 0.3 eV, the lowest energy that is looked at, so no onset is given. A clear window, in which it stays under 1 just above the plasmon, is looked for only where the plasmon lies under 5 eV.", "At 633 nm, depending on the polarisation, it reflects 75% across c and 81% along c, a contrast of 6 points.", "The absorption of a small sphere of it in water has no strong, clear peak between 0.5 and 5 eV, but rises to 153 μm² per μm³ by 5 eV. The sphere's plasmon needs ε₁ near −3.5 and a small ε₂."]}, "run_times": {"this_property": ["r²SCAN single point with independent-particle optics (10 atoms, 392 k-points, 126 bands, k·p interpolation between the k-points): 1.7 min on 4 vCPUs (AMD EPYC)."]}}